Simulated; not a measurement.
{"formula": "Pd(IO3)2", "space_group": "Pbca", "property": "the band gap as a Kohn–Sham gap plus an explicit derivative discontinuity", "method": {"name": "the GLLB-SC potential, starting from the crystal as relaxed in r²SCAN+rVV10", "program": "GPAW 26.7.0", "run_in": "GLLB-SC", "in_general": "Kuisma and colleagues' potential (2010) models exact exchange, and jumps when an electron is added. It runs self-consistently on the ground state's structure, in any antiferromagnetic order, without spin–orbit coupling. Against measured gaps (Tran and Blaha's list, 2017), at measured cells, ours err by 0.35 eV without bias for 29 common s–p semiconductors. They average 0.8 eV too high for 19 wide-gap insulators, and 0.9 too low for four copper(I) compounds. GPAW gives the levels and the discontinuity, and our own scripts find the band edges. Any check in JDFTx uses pseudopotentials from an atomic solver of our own, since it can't read GPAW's files."}, "structure": {"cell": {"a": 5.858, "b": 5.947, "c": 14.876}, "sites": [["Pd", "4a", 0, 0, 0], ["I", "8c", 0.0355, 0.076, 0.3482], ["O", "8c", 0.1178, 0.6764, 0.6054], ["O", "8c", 0.1849, -0.0138, 0.4495], ["O", "8c", 0.2429, 0.7216, 0.2853]], "relaxed_in": "r²SCAN+rVV10", "starting_structure": "a measured one from the Crystallography Open Database"}, "values": {"band_gap_in_GLLB-SC_in_eV": 2.37, "excess_of_the_least_direct_gap_over_the_band_gap_in_GLLB-SC_in_eV": 0.08}, "notes_on_the_results": {"notes": ["Band gap in GLLB-SC, by GPAW, on the structure that r²SCAN+rVV10 gave: 2.37 eV, indirect, from the zone-boundary point k = (0.5, 0.5, 0.5) to a point near k = (0, 0.2, 0). The least direct gap is 2.46 eV, at a point near k = (0, 0.13, 0). Here k is in the reciprocal axes of the conventional cell.", "The Kohn–Sham levels lie 1.74 eV apart, and the derivative discontinuity raises the empty ones by 0.63 eV.", "Band gap in r²SCAN+rVV10 itself, by our DFT code in the ground state: 1.37 eV, indirect, from the zone-boundary point k = (0.5, 0.5, 0.5) to a point near k = (0, 0.25, 0)."]}, "run_times": {"this_calculation": ["GPAW, GLLB-SC ground state and band-edge search (36 atoms, 18 k-points): 1.7 h on 16 vCPUs (Intel Xeon)."]}}